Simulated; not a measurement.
{"formula": "Cs2NaErCl6", "space_group": "Fm-3m", "property": "Seebeck coefficient against doping and temperature", "of": {"carriers": "holes"}, "method": {"name": "Boltzmann equation at a constant relaxation time, on HSE06's bands without spin–orbit coupling, as our own script fitted them to its levels and r²SCAN's", "program": "Our DFT code and BoltzTraP2 26.3.1", "known_error": "In our only tests with gaps over 1 eV in r²SCAN, on three oxides and TiCoSb, whose gaps reach 2.2 eV, it fell short of all 14 measured coefficients, typically by a third. Those tests were with spin–orbit coupling."}, "notes": ["BoltzTraP2 interpolated the bands from 45 k-points that symmetry leaves distinct, and misses further points near the edges by about 2 meV.", "Each mass is that of one parabolic band with as many holes and the same conductivity or Seebeck coefficient.", "While one sign of carrier conducts, the coefficient depends on how the relaxation time changes with energy, and not on its length. The second set of values has scattering in proportion to the density of states, which in doped crystals missed measurements by more, nearly always falling short, and sometimes had the wrong sign.", "Doping only moves the Fermi level in the static crystal's bands, which is crude at 10²¹ per cm³. Phonon drag and polarons are left out, and whether the crystal can be so doped or so heated isn't calculated.", "The remaining notes are on the crystal's structure and ground state.", "Er is calculated as trivalent, with its 4f electrons held in the core, so their moment and levels are left out. Its PAW file is pslibrary's, regenerated with an added f projector that was set by agreement with VASP.", "The gap in r²SCAN+rVV10 is usually too narrow, but the 4f levels that are left out, above all Pr's and Tb's, can really lie inside a wide gap, and make the real one narrower still."], "caution": "Some of these results are doubtful; see the notes after them.", "structure": {"cell": {"a": 10.59}, "sites": [["Cs", "8c", 0.25, 0.25, 0.25], ["Na", "4a", 0, 0, 0], ["Er", "4b", 0.5, 0.5, 0.5], ["Cl", "24e", 0.2555, 0, 0]], "relaxed_in": "r²SCAN+rVV10", "starting_structure": "a calculated one from the Materials Project"}, "values": {"net_doping_per_cm3": [1e+18, 1e+19, 1e+20, 1e+21], "seebeck_coefficient_microvolt_per_K": {"300 K": [743, 545, 346, 151], "600 K": [801, 603, 404, 206], "900 K": [838, 639, 441, 243]}, "seebeck_coefficient_with_scattering_by_density_of_states_microvolt_per_K": {"300 K": [726, 527, 330, 141], "600 K": [782, 584, 385, 186], "900 K": [812, 613, 415, 215]}, "conductivity_over_relaxation_time_1e18_per_ohm_m_s": {"300 K": [0.012, 0.12, 1.2, 12], "600 K": [0.011, 0.11, 1.1, 10], "900 K": [0.0092, 0.092, 0.92, 8.8]}, "fermi_level_below_the_valence_band_top_eV": {"300 K": [-0.17, -0.11, -0.05, 0.03], "600 K": [-0.38, -0.26, -0.14, -0.01], "900 K": [-0.61, -0.43, -0.25, -0.06]}, "conductivity_mass_in_electron_masses": {"300 K": [2.3, 2.3, 2.3, 2.4], "600 K": [2.6, 2.6, 2.6, 2.7], "900 K": [3.1, 3.1, 3.1, 3.2]}, "seebeck_mass_in_electron_masses": {"300 K": [6.9, 6.9, 6.8, 6.2], "600 K": [5.4, 5.4, 5.4, 5.1], "900 K": [4.8, 4.8, 4.8, 4.6]}, "highest_power_factor_over_relaxation_time_1e10_W_per_m_K2_s": {"300 K": 28, "600 K": 44, "900 K": 52}, "doping_at_that_power_factor_per_cm3": {"300 K": 8e+20, "600 K": 1e+21, "900 K": 1e+21}, "seebeck_coefficient_at_that_power_factor_microvolt_per_K": {"300 K": 170, "600 K": 206, "900 K": 243}, "gap_of_these_bands_eV": 6.71}, "ground_state": {"method": "r²SCAN+rVV10", "program": "our DFT code", "energy_above_hull_meV_per_atom": 0, "magnetic_order_without_4f_moments": "none"}, "notes_on_the_results": {"notes": ["The bands are r²SCAN's, corrected by a fit to HSE06's own levels at 42 k-points. Near the edges the fit misses a point that is left out of it by about 2 meV, on average.", "The bands have a gap of 6.71 eV, against a gap of 5.85 eV in r²SCAN. The 4f electrons of Er are held in the core. That leaves out their moments, which would scatter the carriers, and their levels, which may lie in the gap and trap them.", "Within 0.3 eV of their top, the valence bands have maxima at Γ (one valley, shared by 3 bands) and at Γ (one valley, shared by 3 bands, 0.20 eV lower).", "These bands leave out spin–orbit coupling, which our DFT code can't give with the PAW files that we made to hold 4f in the core. It would change the coefficient wherever it splits or moves a band's edge, and may well split the holes', which several bands share. In VASP's r²SCAN, the bands have a gap of 5.77 eV with it, and a gap of 5.86 eV without.", "The highest power factor is sought among the dopings of 10¹⁷ to 10²¹ per cm³ that give the coefficient the carriers' own sign, and leave the Fermi level within 0.5 eV of the gap. At 600 and 900 K it is still rising at one of those limits."]}, "run_times": {"this_property": ["Our DFT code, r²SCAN single point, 2 runs (10 atoms): 7 s (3×3×3 k-mesh) and 7 s (5×5×5 k-mesh) on 4 vCPUs (AMD EPYC).", "Our DFT code, r²SCAN single point with band energies, 6 runs (10 atoms, 3×3×3 k-mesh): from 7 s (bands at 2 k-points) to 24 s (bands at 51 k-points) on 4 vCPUs, summing to 69 s.", "Gaussian-process model of a hybrid's correction to the bands, 3 runs: 1 s each on 4 vCPUs (AMD EPYC), summing to 3 s.", "Our DFT code, HSE06 single point with band energies, 2 runs (10 atoms, 16 k-points, light settings): 43 s (bands at 11 k-points) and 94 s (bands at 28 k-points) on 16 vCPUs (AMD EPYC).", "BoltzTraP2, band interpolation and Boltzmann transport (10 atoms, 16 bands, 45 irreducible k-points): 5 s on 4 vCPUs (AMD EPYC).", "BoltzTraP2, band interpolation and search for valleys (10 atoms, 16 bands, 45 irreducible k-points): 3 s on 4 vCPUs (AMD EPYC).", "Together these used 43 vCPU-minutes."]}}